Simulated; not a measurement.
{"formula": "Sn2OF2", "space_group": "C2/m", "property": "electric field gradients and quadrupole couplings", "method": {"name": "r²SCAN+rVV10", "program": "dft", "known_error": "In our tests on 74 crystals, 83 quadrupole couplings of various elements lay typically 10% from the measured ones, and within 25% four times in five, though small ones can be far off."}, "notes": ["The gradients are for atoms at rest. Vzz is the tensor's principal value of largest size. A coupling is the size of eQVzz/h, for the isotope's tabulated quadrupole moment Q (Stone, IAEA, INDC(NDS)-0833, 2021). A site's number counts its element's sites in the structure's order.", "Spin–orbit coupling is left out, which can move the gradients at and beside Sn. In our tests it moved some heavy elements' by next to nothing, and Bi's in Bi₂Se₃ by over half.", "The remaining notes are on the crystal's structure and ground state.", "A crystal with this formula and space group has been made, but this one began from another, predicted structure, and needn't have the same arrangement of atoms.", "The gap in r²SCAN+rVV10 is typically 20 to 30% too narrow, by our tests."], "caution": "Some of these results are doubtful; see the notes after them.", "structure": {"cell": {"a": 11.638, "b": 4.373, "c": 8.321, "beta": 121.82}, "sites": [["Sn", "4i", 0.0711, 0, 0.3683], ["Sn", "4i", 0.3129, 0, 0.8766], ["O", "4i", 0.1208, 0, 0.6482], ["F", "4i", 0.2352, 0, 0.0686], ["F", "4i", 0.3542, 0, 0.5553]], "relaxed_in": "r²SCAN+rVV10", "starting_structure": "a calculated one from the Alexandria database"}, "values": {"sites": {"Sn1": {"Vzz_1e21_V_per_m2": -32.3, "asymmetry": 0.23}, "Sn2": {"Vzz_1e21_V_per_m2": -35.4, "asymmetry": 0.17}, "O": {"Vzz_1e21_V_per_m2": -7.5, "asymmetry": 0.14, "Vzz_axis": "along b", "isotope": "17O", "quadrupole_coupling_size_MHz": 4.65, "highest_NQR_line_MHz": 1.39}, "F1": {"Vzz_1e21_V_per_m2": -6.25, "asymmetry": 0.24}, "F2": {"Vzz_1e21_V_per_m2": 5.59, "asymmetry": 0.91}}}, "ground_state": {"method": "r²SCAN+rVV10", "program": "dft", "energy_above_hull_meV_per_atom": 83, "magnetic_order": "none"}, "notes_on_the_results": {"notes": ["By Löwdin's projections, O's p orbital along the axis of Vzz holds 1.83 electrons, and the two across it 1.60 each on average. These counts move charge from anions to cations, so they compare only between sites with like neighbours, and to about 0.03 electron. In our tests such counts followed large changes of a gradient, but not always those of about 10%.", "Where the asymmetry is near 1, Vzz's sign and axis say little.", "The remaining notes are on the crystal's structure and ground state.", "Another structure of this formula, a measured one (COD 2106752) in space group C2/m too but with its atoms arranged differently, lies 68 meV per atom below the crystal."]}, "run_times": {"this_property": ["r²SCAN+rVV10 single point with electric field gradients (10 atoms, 240 k-points): 8 s on 16 vCPUs (AMD EPYC).", "r²SCAN+rVV10 single point (10 atoms, 240 k-points): 10 s on 16 vCPUs (AMD EPYC).", "Together these used 4.8 vCPU-minutes."]}}